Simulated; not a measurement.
{"formula": "Na3ScF6", "space_group": "P2_1/c", "property": "electronic permittivity and Born charges", "method": {"name": "HSE06 perturbation theory, with the ions held, on the structure from r²SCAN", "program": "dft", "known_error": "In our tests of HSE06 on 19 crystals without moments, the electronic permittivity was typically 2% from the measured one, and at worst 35% too low."}, "notes": ["The indices and the reflectance, at normal incidence, hold well below the gap and above the vibrations, and the polarisability is by Clausius and Mossotti's relation. A single permittivity is a mean over directions, and the single index and the reflectance follow from the mean electronic permittivity. The principal indices are listed lowest first, and the birefringence is their spread.", "Tensors have x along a and y in the plane of a and b, and a Born tensor is that of the atom at its site's listed position, with a row for each direction of the field. An element's sites are numbered in the structure's order.", "The structure's stability wasn't tested in HSE06.", "The remaining notes are on the crystal's structure and ground state.", "The gap of a halide in r²SCAN is typically 25 to 35% too narrow, by our tests."], "values": {"electronic_permittivity": 1.92, "refractive_index": 1.39, "principal_refractive_indices": [1.384, 1.385, 1.39], "birefringence": 0.007, "reflectance_below_the_gap": 0.026, "electronic_polarisability_Å3_per_formula_unit": 7.23, "electronic_permittivity_tensor": [[1.93, 0, 0.01], [0, 1.92, 0], [0.01, 0, 1.92]], "born_charges_e": [{"site": "Na1", "mean": 1.09, "tensor": [[1.08, 0.04, -0.05], [-0.04, 1.11, 0.01], [0.06, 0.04, 1.09]]}, {"site": "Na2", "mean": 1.07, "tensor": [[1.08, 0.01, 0.03], [0.03, 1.07, 0.01], [-0.01, 0.05, 1.07]]}, {"site": "Sc", "mean": 3.29, "tensor": [[3.35, 0.04, 0.06], [0, 3.24, -0.04], [0.03, 0, 3.27]]}, {"site": "F1", "mean": -1.09, "tensor": [[-1.35, 0.31, -0.11], [0.31, -1.04, 0.09], [-0.12, 0.07, -0.88]]}, {"site": "F2", "mean": -1.09, "tensor": [[-1.01, -0.29, -0.13], [-0.28, -1.35, -0.22], [-0.13, -0.21, -0.92]]}, {"site": "F3", "mean": -1.08, "tensor": [[-0.93, -0.02, 0.22], [-0.01, -0.85, 0.15], [0.22, 0.14, -1.46]]}]}, "measured": ["Measured: refractive index 1.368 (β, at 589 nm, in the basal plane)."], "structure": {"cell": {"a": 5.536, "b": 5.792, "c": 9.666, "beta": 123.73}, "sites": [["Na", "2a", 0, 0, 0], ["Na", "4e", 0.221, 0.0596, 0.7399], ["Sc", "2d", 0.5, 0, 0.5], ["F", "4e", 0.1474, 0.1792, 0.4455], ["F", "4e", 0.2483, 0.7137, 0.4198], ["F", "4e", 0.3966, 0.0682, 0.2681]], "relaxed_in": "r²SCAN", "starting_structure": "a measured one from the Crystallography Open Database"}, "ground_state": {"method": "r²SCAN", "program": "dft", "energy_above_hull_meV_per_atom": 0, "magnetic_order": "none"}, "run_times": {"this_property": ["HSE06 single point (20 atoms, 12 k-points): 11 s on 16 vCPUs (Intel Xeon).", "HSE06 DFPT permittivity and Born charges with their ground state (20 atoms, 12 k-points, further k-points of its own for the field's response): 76 s on 16 vCPUs (Intel Xeon).", "Together these used 23 vCPU-minutes."]}}